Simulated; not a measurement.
{"reaction": "[In(H₂O)₆]³⁺ + C₃H₃N₂⁻ ⇌ [In(C₃H₄N₂)(OH)(H₂O)₄]²⁺ + H₂O", "what": "Binding of C₃H₃N₂⁻, to give In(III) with 1 × imidazole, at a net charge of +2", "ligand": {"name": "imidazole", "as_a_neutral_molecule": "C₃H₄N₂", "SMILES_without_its_movable_protons,_and_with_its_donors_numbered": "c1c[n-:1]c[n:2]1"}, "about": "An equilibrium in water at 25 °C and infinite dilution, of the sort that decides what wet etches, cleans and polishes dissolve and keep in solution. A complex here has one central atom, and is given in its lowest form found, with whatever number of bound waters that has. Ions and ligands are crossed to fill series, so many of these species would really precipitate, polymerise or react further, or form too slowly to be seen, and none of that is considered.", "series": ["Binding of C₃H₃N₂⁻, to give M(III) with 1 × imidazole, at a net charge of +2", "Binding of L, with a charge of −1, to give In(III) with 1 × L, at a net charge of +2", "Binding of C₃H₃N₂⁻, to give In(III) with n × imidazole, at a net charge of +3 − n"], "method": {"solvent": "There are two models of the water, both inside a continuum. The fuller one gives each solute 12 explicit outer waters, beyond any that are bound to its centre. The other has no outer waters. The continuum has no hydrogen bonds, and hydrates small or highly charged ions too weakly, so without outer waters a reaction that neutralises charge is often too favourable by many powers of ten.", "structures": "The learned potential OrbMol-v2, with a cheap continuum and corrections from DFT, searched the number of bound waters, the donors, the protons' places, the shape and the conformation. The lowest forms were then relaxed in B3LYP-D4 by PySCF, in C-PCM water with SMD's radii, with def2-SVP on H to F, def2-TZVP on heavier atoms (less the main groups' f functions), and diffuse functions on N, chalcogens and halogens. They were ranked by their free energy in ωB97M-V, the main method, less 8 kJ/mol for each bound water, which is our estimate of its gain from outer waters. The lowest was given outer waters, as were any close second and any likely form with one or two more bound waters, which may last only among outer ones. The lowest of those was then taken, by that method and the potential's vibrations, or by DFT's own where those were in doubt. It's used in every method. The model with no outer waters uses the form from which that cluster was begun, which needn't be its own lowest. Except under its clusters, a species is described below as it is with no outer waters.", "outer_waters": "The learned potential searched about 250 arrangements of the outer waters on that form, and B3LYP-D4 relaxed the whole of the likeliest cluster in which the solute keeps its protons and ligands. Its vibrations are from one-sided differences of DFT's forces, less the potential's estimate of their anharmonic error. A solute X has the chemical potential of X(H₂O)₁₂, less that of (H₂O)₁₂ at a twelfth of the liquid's concentration. One minimum so stands for the liquid's many arrangements. Bound waters may come off as it relaxes, which leaves more than 12 outer ones, and those further ones are subtracted at water's own chemical potential. The solute's conformation isn't searched again among the waters, so it may keep an inner hydrogen bond that they would really open. A free ligand, or an ion with only water's ligands, usually has the mean of two or three independent searches. Any CCSD(T) value with outer waters is ωB97M-V's, plus what CCSD(T) changes in the reaction without them, in which each proton is for this counted as H₃O⁺ less H₂O. There is none if a species has another form among the waters.", "free_energies": "All methods share the terms for nuclear motion: a rigid rotor with B3LYP-D4's unscaled harmonic vibrations, from differences of its forces, with Grimme's free-rotor entropy for modes under about 100 cm⁻¹. Small imaginary wavenumbers, which waters' nearly free turns often give, count as real. The terms include the spin's multiplicity and the symmetry number, which for a complex and its clusters is that of its donors on the nearest ideal polyhedron, halved if it's chiral and its ligand isn't. A linear complex has the whole molecule's, if that is larger. Other forms, conformers and orbital degeneracy aren't counted. Solutes are at 1 mol/L, and water is the pure liquid.", "energies": "Final energies are single points by PySCF, in the def2-TZVPD basis with density fitting, in SMD's continuum of water at 25 °C, with SMD18's radii for Br and I and at least 2 Å for each metal. Elements past Kr have def2's scalar-relativistic core potentials, and there is no other relativity, no spin–orbit coupling and no counterpoise correction. The second continuum is C-PCM, with 1.2 times the van der Waals radii (1.32 Å for H, and at least 2.4 Å for metals) and no surface tensions. The values in a vacuum are on the same structures. There most ions with two or more negative charges don't bind their last electrons, which only the basis holds in. CCSD(T) is a composite estimate of its basis limit in a vacuum, with ωB97M-V's solvation energy added: Hartree–Fock in quadruple zeta, MP2's correlation extrapolated from triple and quadruple zeta (both by PySCF), and Psi4's DLPNO-CCSD(T) less its local MP2 in triple zeta, with its normal cut-offs, but for a tight one on pairs and looser ones on triples. The bases are jun-cc-pV(n+d)Z for H, B to F and Al to Cl, cc-pwCVnZ for the d block, and aug-cc-pwCVnZ less its highest diffuse shell for the heavier p block, with core potentials from Cu on. The d block's outer cores and the heavier p block's d shells are correlated, and other cores are frozen. On 14 small reactions of ours, the local approximation was 0.014 eV (0.6% of their mean size) from canonical CCSD(T) on average, and at most 0.04 eV (3%), and bound every complex a little too weakly.", "water": "With outer waters, a water molecule's chemical potential is the step from (H₂O)₁₂ to (H₂O)₁₃, by the means of about 16 searches of each. Without them, it's that of one molecule in the continuum, at 55.34 mol/L.", "properties": "Charges, spins and Wiberg's bond orders are of ωB97M-V's orbitals in SMD, in intrinsic atomic orbitals that are built on the free atoms' Hartree–Fock orbitals. The frontier levels are that calculation's too, where the lowest empty one is often a diffuse state, and the dipole is about the centre of mass.", "tests": "Of 464 species that were searched again with twice the starts, 13 came out over 14 kJ/mol lower with outer waters, which is 2.5 powers of ten in a constant, and 13 as much higher. The largest fall was 25 kJ/mol. Of 925 searches of outer waters on ions that had several, 1 ended over 25 kJ/mol above their middle one, or the lower of two. Such a stray is left out, but wouldn't be noticed in a complex with a ligand, which nearly always has only one. In 189 reactions with no outer waters, ωB97M-V/def2-QZVPPD was 2.9 kJ/mol from the main method on average (4.2% of their free energies' mean size). In 189 reactions with no outer waters, ωB97M-V by Psi4 was 0.9 kJ/mol from the main method on average (1.3% of their free energies' mean size).", "runs": "The runs below include those on rival forms, whose warnings needn't apply to the forms that are used."}, "results": [{"model": "with 12 outer waters", "equation": "[In(H₂O)₆]³⁺ + C₃H₃N₂⁻ ⇌ [In(C₃H₄N₂)(OH)(H₂O)₄]²⁺ + H₂O", "known_error": "Against 553 binding constants that were measured, or follow from measured constants, ωB97M-V's values with 12 outer waters were 2.5 powers of ten off on average (50% of their mean size), with a mean error of +1.8. The other methods' average misses were: PBE0-D3(BJ) 3.3, r²SCAN-D4 2.9, CCSD(T) 2.5 (on 131). Between like-charged cases that differ only in the ion or the ligand, the 2741 changes were off by 67% of their measured mean size, and 92% of the 1754 of a power of ten or more had the right sign. Within one oxidation state, the 2708 changes were off by 67% of their measured mean size, and 92% of the 1736 of a power of ten or more had the right sign. The check of ωB97M-V, whose marks were 2 powers of ten, 50% and 85%, was missed. For the 270 with a ligand that we class, like this one, as binding by one donor, the mean error was +0.3, with a standard deviation of 1.9. For the 51 with this case's charges, the mean error was +0.3, with a standard deviation of 2.1. For the 17 with this ion, the mean error was +0.4, with a standard deviation of 2.4. For the 24 with this ligand, the mean error was +1.0, with a standard deviation of 1.2.", "scatter": "Independent searches of one solute's outer waters scatter by about 6 kJ/mol, which here is a standard deviation of about 1.4 in the value.", "log₁₀ K of binding": {"ωB97M-V": 16.5, "PBE0-D3(BJ)": 15.7, "r²SCAN-D4": 15.8, "CCSD(T)": 16.9}, "agreement": "The 4 methods agree in sign, and span 1.2, or 7% of ωB97M-V's value. They share the structures and the model of the water, whose errors aren't in that spread."}, {"model": "with no outer waters", "equation": "[In(H₂O)₆]³⁺ + C₃H₃N₂⁻ ⇌ [In(C₃H₄N₂)(OH)(H₂O)₄]²⁺ + H₂O", "known_error": "Against 553 binding constants that were measured, or follow from measured constants, ωB97M-V's values with no outer waters were 9.3 powers of ten off on average (185% of their mean size), with a mean error of +9.3. The other methods' average misses were: PBE0-D3(BJ) 10.0, r²SCAN-D4 10.1, LC-ωPBE-D3(BJ) 10.4, CCSD(T) 9.1 (on 188). Between like-charged cases that differ only in the ion or the ligand, the 2741 changes were off by 121% of their measured mean size, and 93% of the 1754 of a power of ten or more had the right sign. Within one oxidation state, the 2708 changes were off by 120% of their measured mean size, and 93% of the 1736 of a power of ten or more had the right sign. The check of ωB97M-V, whose marks were 2 powers of ten, 50% and 85%, was missed. For the 270 with a ligand that we class, like this one, as binding by one donor, the mean error was +6.9, with a standard deviation of 5.1. For the 51 with this case's charges, the mean error was +10.5, with a standard deviation of 5.4. For the 17 with this ion, the mean error was +11.2, with a standard deviation of 5.1. For the 24 with this ligand, the mean error was +1.2, with a standard deviation of 1.1.", "log₁₀ K of binding": {"ωB97M-V": 24.1, "PBE0-D3(BJ)": 25.1, "r²SCAN-D4": 24.7, "LC-ωPBE-D3(BJ)": 26.2, "CCSD(T)": 24.5}, "agreement": "The 5 methods agree in sign, and span 2.1, or 9% of ωB97M-V's value. They share the structures and the model of the water, whose errors aren't in that spread.", "in_another_continuum": {"ωB97M-V in C-PCM": 34.9}}], "free_energy's_parts_kJ_per_mol": {"ωB97M-V energy in a vacuum": -1494.8, "ωB97M-V SMD solvation": 1342.3, "B3LYP-D4 nuclear motion, with spin and symmetry": 14.8, "total with no outer waters": -137.7, "ωB97M-V change to the model with outer waters": 43.5, "total with 12 outer waters": -94.2}, "species": [{"species": "[In(H₂O)₆]³⁺", "spin": "singlet", "coordination_number": 6, "shape": "octahedral", "bonds_to_the_centre": [{"donor": "H₂O", "B3LYP-D4_lengths_Å": [2.191, 2.192, 2.193, 2.193, 2.197, 2.199], "ωB97M-V_bond_orders": [0.33, 0.33, 0.33, 0.33, 0.33, 0.33]}], "ωB97M-V_charges_e": {"In": 1.79, "H₂O, on average": 0.2}, "most_positive_proton": {"on": "O", "ωB97M-V_charge_e": 0.451, "B3LYP-D4_bond_length_Å": 0.974}, "ωB97M-V_levels_eV": {"highest filled": -13.05, "lowest empty": -0.287}, "ωB97M-V_dipole_D": 6.04, "ωB97M-V_SMD_solvation_energy_kJ_per_mol": -1974.4, "CCSD_T1_diagnostic": 0.0109, "B3LYP-D4_zero_point_energy_kJ_per_mol": 389.9, "symmetry_number": 24, "searched": {"relaxations by the learned potential": 264, "constitutions ranked by DFT": 9, "forms that DFT began to relax": 6}, "other_forms": [{"form": "[In(H₂O)₇]³⁺", "spin": "singlet", "shape": "capped trigonal prismatic", "donors": {"H₂O": 7}, "free_energy_above_it_with_no_outer_waters_kJ_per_mol": {"ωB97M-V": 15.3, "PBE0-D3(BJ)": 21.7, "r²SCAN-D4": 11.4, "LC-ωPBE-D3(BJ)": 23.9}}, {"form": "[In(H₂O)₈]³⁺", "spin": "singlet", "shape": "square antiprismatic", "donors": {"H₂O": 8}, "free_energy_above_it_with_no_outer_waters_kJ_per_mol": {"ωB97M-V": 23.5, "PBE0-D3(BJ)": 35.5, "r²SCAN-D4": 18.6, "LC-ωPBE-D3(BJ)": 40.1}}], "forms_compared_with_outer_waters": {"about": "Each is from its own search, and as DFT left it. Their free energies are by ωB97M-V and the learned potential's vibrations, and are unsure by about 10 kJ/mol. ", "forms": [{"form": "[In(H₂O)₆]³⁺", "spin": "singlet", "shape": "octahedral", "donors": {"H₂O": 6}, "free_energy_kJ_per_mol": 0}, {"form": "[In(H₂O)₈]³⁺", "spin": "singlet", "shape": "dodecahedral", "donors": {"H₂O": 8}}]}, "its_clusters_with_outer_waters": [{"hydrogen_bonds_given_to_the_outer_waters": 12, "hydrogen_bonds_taken_from_them": 3, "ωB97M-V_charge_on_them_e": 0.91, "B3LYP-D4_bonds_to_the_centre_Å": {"H₂O": [2.196, 2.199, 2.2, 2.203, 2.204, 2.215]}, "ωB97M-V_chemical_potential_less_that_with_no_outer_waters_kJ_per_mol": -68.6}, {"hydrogen_bonds_given_to_the_outer_waters": 12, "hydrogen_bonds_taken_from_them": 2, "ωB97M-V_charge_on_them_e": 0.98, "B3LYP-D4_bonds_to_the_centre_Å": {"H₂O": [2.168, 2.185, 2.198, 2.198, 2.219, 2.233]}, "ωB97M-V_chemical_potential_less_that_with_no_outer_waters_kJ_per_mol": -74.7}]}, {"species": "C₃H₃N₂⁻", "spin": "singlet", "ωB97M-V_most_negative_donor's_charge_e": -0.58, "ωB97M-V_levels_eV": {"highest filled": -7.769, "lowest empty": 1.489}, "ωB97M-V_dipole_D": 1.73, "ωB97M-V_SMD_solvation_energy_kJ_per_mol": -265.9, "CCSD_T1_diagnostic": 0.0125, "B3LYP-D4_zero_point_energy_kJ_per_mol": 152.1, "symmetry_number": 2, "searched": {"relaxations by the learned potential": 132, "constitutions ranked by DFT": 1, "forms that DFT began to relax": 1}, "its_clusters_with_outer_waters": [{"hydrogen_bonds_given_to_the_outer_waters": 0, "hydrogen_bonds_taken_from_them": 4, "ωB97M-V_charge_on_them_e": -0.36, "ωB97M-V_chemical_potential_less_that_with_no_outer_waters_kJ_per_mol": 6.2}, {"hydrogen_bonds_given_to_the_outer_waters": 0, "hydrogen_bonds_taken_from_them": 4, "ωB97M-V_charge_on_them_e": -0.37, "ωB97M-V_chemical_potential_less_that_with_no_outer_waters_kJ_per_mol": -1.5}, {"hydrogen_bonds_given_to_the_outer_waters": 0, "hydrogen_bonds_taken_from_them": 4, "ωB97M-V_charge_on_them_e": -0.36, "ωB97M-V_chemical_potential_less_that_with_no_outer_waters_kJ_per_mol": -8.1}]}, {"species": "[In(C₃H₄N₂)(OH)(H₂O)₄]²⁺", "spin": "singlet", "coordination_number": 6, "shape": "octahedral", "opposite_each_other": ["H₂O and H₂O", "H₂O and H₂O", "OH and ring N of C₃H₄N₂"], "bonds_to_the_centre": [{"donor": "ring N of C₃H₄N₂", "B3LYP-D4_lengths_Å": [2.169], "ωB97M-V_bond_orders": [0.43]}, {"donor": "OH", "B3LYP-D4_lengths_Å": [2.048], "ωB97M-V_bond_orders": [0.61]}, {"donor": "H₂O", "B3LYP-D4_lengths_Å": [2.276, 2.286, 2.286, 2.286], "ωB97M-V_bond_orders": [0.27, 0.27, 0.27, 0.27]}], "ωB97M-V_charges_e": {"In": 1.62, "C₃H₄N₂": 0.32, "H₂O, on average": 0.17, "OH": -0.6}, "the_ligands'_movable_protons_are_on": {"ring N": 1}, "most_positive_proton": {"on": "O", "ωB97M-V_charge_e": 0.44, "B3LYP-D4_bond_length_Å": 0.972}, "ωB97M-V_levels_eV": {"highest filled": -9.609, "lowest empty": 0.094}, "ωB97M-V_dipole_D": 7.0, "ωB97M-V_SMD_solvation_energy_kJ_per_mol": -867.2, "CCSD_T1_diagnostic": 0.0127, "B3LYP-D4_zero_point_energy_kJ_per_mol": 483.1, "symmetry_number": 4, "searched": {"relaxations by the learned potential": 528, "constitutions ranked by DFT": 28, "forms that DFT began to relax": 10}, "other_forms": [{"form": "[In(C₃H₄N₂)(OH)(H₂O)₅]²⁺", "spin": "singlet", "shape": "pentagonal bipyramidal", "donors": {"ring N of C₃H₄N₂": 1, "H₂O": 5, "OH": 1}, "the_ligands'_movable_protons_are_on": {"ring N": 1}, "free_energy_above_it_with_no_outer_waters_kJ_per_mol": {"ωB97M-V": 14.3, "PBE0-D3(BJ)": 20.1, "r²SCAN-D4": 13.0, "LC-ωPBE-D3(BJ)": 22.3}}], "B3LYP-D4_harmonic_wavenumbers_cm⁻¹": "37 59 60 71 82 84 91 98 99 117 122 128 138 145 151 179 202 217 278 308 313 316 421 436 444 461 528 597 602 612 624 625 654 692 764 820 867 895 932 968 1077 1104 1142 1209 1286 1372 1464 1546 1578 1578 1578 1586 1588 3280 3290 3298 3588 3731 3732 3733 3736 3798 3806 3807 3809 3811", "B3LYP-D4_atoms_Å": "In 0.000 0.000 0.000; C -0.622 -3.685 -2.220; C -1.061 -2.525 -1.640; N 0.029 -1.885 -1.073; C 1.102 -2.639 -1.305; N 0.737 -3.730 -1.994; H -1.145 -4.467 -2.764; H -2.063 -2.109 -1.589; H 2.121 -2.420 -0.993; O -1.224 0.817 -1.749; O -1.916 -0.705 1.007; O 1.918 0.600 -1.090; O 1.390 -0.948 1.548; O -0.195 1.734 1.072; H 1.370 -4.469 -2.299; H -1.315 1.785 -1.740; H -0.905 0.587 -2.638; H -1.947 -1.642 1.264; H -2.139 -0.202 1.808; H 2.657 0.814 -0.494; H 1.812 1.379 -1.663; H 1.414 -0.455 2.386; H 1.187 -1.868 1.789; H 0.510 2.349 0.817", "forms_compared_with_outer_waters": {"about": "Each is from its own search, and as DFT left it. Their free energies are by ωB97M-V and the learned potential's vibrations, and are unsure by about 10 kJ/mol. ", "forms": [{"form": "[In(C₃H₄N₂)(OH)(H₂O)₄]²⁺", "spin": "singlet", "shape": "octahedral", "donors": {"ring N of C₃H₄N₂": 1, "H₂O": 4, "OH": 1}, "the_ligands'_movable_protons_are_on": {"ring N": 1}, "free_energy_kJ_per_mol": 0}, {"form": "[In(C₃H₄N₂)(OH)(H₂O)₅]²⁺", "spin": "singlet", "shape": "pentagonal bipyramidal", "donors": {"ring N of C₃H₄N₂": 1, "H₂O": 5, "OH": 1}, "the_ligands'_movable_protons_are_on": {"ring N": 1}, "free_energy_kJ_per_mol": 16}]}, "its_clusters_with_outer_waters": [{"hydrogen_bonds_given_to_the_outer_waters": 9, "hydrogen_bonds_taken_from_them": 3, "ωB97M-V_charge_on_them_e": 0.49, "B3LYP-D4_bonds_to_the_centre_Å": {"ring N of C₃H₄N₂": [2.199], "OH": [2.113], "H₂O": [2.213, 2.217, 2.27, 2.29]}, "ωB97M-V_chemical_potential_less_that_with_no_outer_waters_kJ_per_mol": -38.3}], "the_first_cluster's_B3LYP-D4_atoms_Å": "In 0.000 0.000 0.000; C -0.851 -3.678 -2.221; C -1.218 -2.493 -1.638; N -0.094 -1.916 -1.075; C 0.931 -2.731 -1.312; N 0.503 -3.802 -2.001; H -1.422 -4.427 -2.763; H -2.194 -2.021 -1.584; H 1.960 -2.573 -1.002; O -1.042 0.922 -1.721; O -2.084 -0.450 0.781; O 2.064 0.274 -0.763; O 0.805 -1.203 1.774; O 0.069 1.741 1.196; H 1.092 -4.576 -2.306; H -1.446 1.810 -1.517; H -0.478 1.033 -2.538; H -2.023 -1.111 1.515; H -2.453 0.382 1.166; H 2.745 0.272 -0.029; H 2.174 1.138 -1.253; H 1.156 -0.551 2.433; H 0.043 -1.675 2.206; H 0.352 2.508 0.660; O 0.479 3.995 -0.565; H 0.601 4.917 -0.297; H -0.480 3.893 -0.780; O -1.485 -2.290 2.683; H -1.737 -2.134 3.630; H -1.679 -3.221 2.499; O 3.826 0.167 1.249; H 3.788 -0.810 1.363; H 3.259 0.514 1.972; O 0.538 1.283 -3.842; H 1.241 1.764 -3.338; H 0.951 0.453 -4.126; O 1.809 0.978 3.000; H 1.675 1.337 3.889; H 1.146 1.427 2.390; O -4.057 4.452 -2.507; H -4.633 3.811 -2.955; H -4.667 5.015 -2.005; O -2.107 3.266 -0.984; H -2.842 3.680 -1.496; H -2.461 3.016 -0.101; O 4.614 3.786 -2.581; H 4.866 3.773 -3.518; H 5.348 3.342 -2.126; O 2.194 2.558 -2.115; H 1.628 3.184 -1.600; H 3.058 3.005 -2.279; O -2.174 -1.827 5.270; H -1.401 -1.709 5.845; H -2.683 -1.007 5.377; O -2.512 2.142 1.517; H -1.507 2.089 1.532; H -2.786 2.521 2.365; O 3.225 -2.560 1.400; H 3.461 -3.036 2.211; H 2.305 -2.247 1.547"}], "run_times": ["a search by a learned potential (OrbMol-v2, with a cheap continuum), with single points by B3LYP-D4 in C-PCM water in PySCF, 4 runs (3 to 30 atoms): 18 to 482 s each on 8 vCPUs (AMD EPYC, Intel Xeon).", "relaxation of the likeliest forms by B3LYP-D4 in C-PCM water, in PySCF, 4 runs (19 to 27 atoms): 99 to 1,153 s each on 8 vCPUs (AMD EPYC, Intel Xeon).", "a search by a learned potential (OrbMol-v2, with a cheap continuum), with single points and forces by B3LYP-D4 in C-PCM water in PySCF, 3 runs (25 to 27 atoms): 411 to 699 s each on 8 vCPUs (AMD EPYC).", "relaxation of the likeliest forms by B3LYP-D4 in C-PCM water, in PySCF, 2 runs (3 to 8 atoms): 17 to 31 s each on 4 vCPUs (AMD EPYC).", "vibrations by B3LYP-D4 in C-PCM water, in PySCF, 2 runs (3 to 8 atoms): 5 to 59 s each on 4 vCPUs (AMD EPYC).", "def2-TZVPD single points in PySCF, in four functionals in SMD water, and in ωB97M-V also in C-PCM and a vacuum, 11 runs (3 to 27 atoms): 11 to 1,279 s each on 4 vCPUs (AMD EPYC, Intel Xeon).", "vibrations by B3LYP-D4 in C-PCM water, in PySCF, 5 runs (19 to 27 atoms): 238 to 1,017 s each on 16 vCPUs (AMD EPYC, Intel Xeon).", "a search of outer waters by a learned potential (OrbMol-v2, with a cheap continuum), 9 runs (44 to 63 atoms): 441 to 1,427 s each on 32 vCPUs (AMD EPYC, Intel Xeon).", "relaxation with outer waters by B3LYP-D4 in C-PCM water, in PySCF, 8 runs (44 to 61 atoms): 346 to 1,228 s each on 16 vCPUs (AMD EPYC, Intel Xeon).", "def2-TZVPD single points in PySCF, in three functionals in SMD water, 5 runs (44 to 55 atoms): 520 to 1,727 s each on 16 vCPUs (AMD EPYC).", "def2-TZVPD single points in PySCF, in three functionals in SMD water, 4 runs (60 to 63 atoms): 846 to 1,221 s each on 32 vCPUs (AMD EPYC, Intel Xeon).", "vibrations with outer waters by B3LYP-D4 in C-PCM water, in PySCF, 10 runs (44 to 60 atoms): 1,259 to 3,259 s each on 32 vCPUs (AMD EPYC, Intel Xeon).", "relaxation with outer waters by B3LYP-D4 in C-PCM water, in PySCF (63 atoms): 859 s on 32 vCPUs (Intel Xeon)."]}